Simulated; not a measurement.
{"formula": "CaMg3Pd2", "space_group": "P6/mmm", "property": "Bader charges", "method": {"name": "r²SCAN, with Bader's analysis of the density", "program": "our DFT code", "known_error": "In our tests on over 100 crystals, our DFT code's and VASP's mean charges of an element differed by 0.01 e in the median, and by about 0.3 e at most, in perchlorates, where our DFT code's match a calculation with all the electrons."}, "notes": ["A Bader charge is not an oxidation state: in a salt it's usually smaller, and in an alloy it also counts how the atoms share the space.", "Our own script averages the atoms' charges, and gives any maximum of the density on a bond between two like atoms of a non-metal or metalloid to those atoms.", "Electrons between the atoms, as in an electride, count as an atom's unless the density has a maximum there."], "caution": "The crystal's structure or ground state is in some doubt; see the notes after the results.", "values": {"mean_charges_e": {"Ca": 1.36, "Mg": 1.32, "Pd": -2.66}, "mean_basin_volumes_Å3": {"Ca": 16.4, "Mg": 9.2, "Pd": 40.6}}, "structure": {"cell": {"a": 5.849, "c": 4.221}, "sites": [["Ca", "1a", 0, 0, 0], ["Mg", "3g", 0.5, 0, 0.5], ["Pd", "2c", "1/3", "2/3", 0]], "relaxed_in": "r²SCAN", "starting_structure": "a calculated one from the Alexandria database"}, "ground_state": {"method": "r²SCAN", "program": "our DFT code", "energy_above_hull_meV_per_atom": 62, "magnetic_order": "ferromagnetic", "kind_of_order_is_decided_in_this_method": false}, "notes_on_the_results": {"notes": ["The remaining notes are on the crystal's structure and ground state.", "The magnetic order is undecided, since no order with opposed spins was tried. DFT often gives a metal weak moments that the real one lacks, so this one's may not be real."]}, "run_times": {"this_property": ["Our DFT code, r²SCAN single point with Bader charges (6 atoms, 972 k-points, spin-polarised): 47 s on 4 vCPUs (AMD EPYC)."]}}